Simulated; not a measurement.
{"formula": "Ba3Ir(CN)3", "space_group": "P6_3/m", "property": "refractive index and optical absorption", "method": {"name": "r²SCAN by independent particles, moved to HSE06's gap, without excitons, local fields, phonons or spin–orbit coupling", "program": "dft", "known_error": "In our tests on 54 crystals with direct gaps over 1.2 eV, it missed the refractive index measured below the gap by 3% on average, while Abbe numbers were about a quarter too high, and absorption near the edge was often only half the measured."}, "notes": ["If p, d or f levels of Ir form a band edge, spin–orbit coupling mixes them, which can brighten a weak or forbidden transition, though not one that parity forbids.", "The onsets share the error of HSE06's gap. In our tests on nine compounds of Pd, Pt or Ir without moments, none an oxide, fluoride or chloride, HSE06 missed the measured gap by 0.3 eV on average, either way.", "Coordinates of k are in the reciprocal axes of the conventional cell."], "caution": "Some of these results are doubtful; see the notes after them.", "values": {"refractive_index_at_long_wavelengths": 2.5, "electronic_permittivity": 6.24, "refractive_index_at_589_nm": 3.06, "refractive_index_at_589_nm_by_polarisation": {"across c": 3.27, "along c": 2.57}, "birefringence_at_long_wavelengths": 0.44, "birefringence_at_589_nm": 0.708, "abbe_number": null, "onset_of_direct_absorption_at_1_per_μm_eV": 2.13, "onset_above_band_gap_eV": 1.0, "onset_of_direct_absorption_at_10_per_μm_eV": 2.42, "direct_absorption_at_589_nm_per_μm": 0.8, "efficiency_of_an_ideal_solar_cell_0.5_μm_thick_by_direct_absorption_percent": 9.6}, "structure": {"cell": {"a": 9.267, "c": 5.793}, "sites": [["Ba", "6h", 0.3757, 0.0715, 0.25], ["Ir", "2c", "1/3", "2/3", 0.25], ["C", "6h", 0.1477, 0.6994, 0.25], ["N", "6h", 0.0303, 0.7262, 0.25]], "relaxed_in": "r²SCAN", "starting_structure": "a calculated one from the Materials Project"}, "ground_state": {"method": "r²SCAN", "program": "dft", "energy_above_hull_meV_per_atom": 0, "magnetic_order": "none"}, "notes_on_the_results": {"notes": ["Every transition is moved up by 0.44 eV, which makes the least direct gap 1.71 eV, as in HSE06. The band gap in HSE06 is 1.14 eV, and without phonons nothing is absorbed between the two.", "The transition across r²SCAN's least direct gap, at a point near k = (0, 0, 0.3), is forbidden or nearly so: its Kane energy 2|p|²/m is under 0.01 eV. The first transition at that point whose mean Kane energy is 1 eV or more lies 1.44 eV higher.", "Direct absorption that is under 1 per μm, but can still matter in a thick piece, begins at the least direct gap of 1.71 eV.", "The polarisations' onsets lie close together: their spread, from where one reaches 1 per μm to where all do, is 0.05 eV.", "Up to 9 eV, the mean ε₂, smoothed, has peaks of 7.8 at 2.7 eV, 6.3 at 3.9 eV and 6.4 at 4.7 eV.", "Light of 589 nm lies above the direct gap, so the index there is the real part of a complex one, which we haven't tested and which can change fast with the wavelength. The mean index rises by 0.5080 from 656 to 486 nm, for an Abbe number of 4.1, which doesn't count, since the crystal absorbs at or near those wavelengths.", "Sunlight (AM1.5G) offers 43.1 mA/cm² above the band gap of 1.14 eV, of which a film 500 nm thick on a mirror, with no reflection at its front, absorbs 12.8 by direct transitions. With only the radiative loss of a perfect absorber with that gap, a film's efficiency would be 9.6%. With so indirect a gap a real film also absorbs with a phonon's help, as silicon does, and could be far more efficient.", "The remaining notes are on the crystal's structure and ground state.", "At its size, the gap in r²SCAN is typically 20 to 40% too narrow, by our tests, and can be under half the real one."]}, "run_times": {"this_property": ["HSE06 single point with band energies (20 atoms, 45 k-points, bands at 2 k-points): 28 s on 16 vCPUs (AMD EPYC).", "HSE06 single point (20 atoms, 45 k-points): 98 s on 16 vCPUs (AMD EPYC).", "r²SCAN single point with independent-particle optics, 2 runs (20 atoms, 96 k-points): 24 s (1 k-point for the optics, 69 empty bands) and 13 min (122 empty bands) on 4 vCPUs (AMD EPYC).", "Together these used 88 vCPU-minutes."]}}